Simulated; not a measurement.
{"formula": "La2NiPd3Sb4", "space_group": "P-4m2", "property": "relaxed structure and formation energy", "method": {"name": "r²SCAN", "program": "dft", "known_error": "On compounds other than oxides and halides in our tests, it missed measured formation enthalpies by 0.06 eV per atom and volumes by 1.6% on average. Its competing phases and elements may have used any of our builds. Put on one zero, their energies agreed within 0.13 meV per atom in nine of ten, but about one magnetic run in fifty ended in another state."}, "notes": ["A learned potential took the relaxation's first steps, and DFT finished it. No distortion of lower symmetry was looked for, except any that an order of spins or orbitals brings, so the crystal may be unstable against one.", "The values with spin–orbit coupling rest on a further run, with no atom moved. All the others leave it out.", "The hull is built from a list of measured and predicted phases of these elements, in the same method. Most of those were relaxed by a learned potential and then loosely by DFT, which in a few left the potential's cell as it was.", "In our tests the cohesive energies of 22 transition metals missed by 0.4 eV per atom on average, and a compound carries its elements' errors in proportion.", "The states at the Fermi level are averaged over about 0.1 eV.", "A label such as Pd1 counts that element's sites, in the structure's order.", "Our list of phases has no other structure of this formula, so none was compared."], "values": {"formation_energy_eV_per_atom": -0.875, "energy_above_hull_meV_per_atom": 42, "cohesive_energy_eV_per_atom": 4.37, "band_gap_eV": 0.0, "states_at_fermi_level_per_eV_per_atom": 0.4, "unenhanced_sommerfeld_coefficient_mJ_per_K2_per_mol_of_atoms": 0.93, "density_g_per_cm3": 8.46, "volume_Å3_per_atom": 22.43, "magnetic_order": "none", "formation_energy_with_spin_orbit_eV_per_atom": -0.87, "band_gap_with_spin_orbit_eV": 0.0, "states_at_fermi_level_with_spin_orbit_per_eV_per_atom": 0.4, "dimensions_of_bonding": 3, "is_polar": false, "nearest_neighbours_Å": {"Pd–Sb": 2.61, "Ni–Sb": 2.64, "La–Ni": 3.39}, "neighbours": {"La": "2 Ni at 3.39 Å, 6 Pd (2 at 3.39 and 4 at 3.56 Å) and 8 Sb (4 at 3.49 and 4 at 3.60 Å) [1 more Sb at 3.75 Å]", "Ni": "4 Sb at 2.64 Å, 4 Pd at 3.27 Å and 4 La at 3.39 Å", "Pd1": "4 Sb at 2.64 Å, 4 Ni at 3.27 Å and 4 La at 3.39 Å", "Pd2": "5 Sb (1 at 2.61 and 4 at 2.68 Å) and 4 La at 3.56 Å", "Sb1 and Sb2": "4 Pd at 2.68 Å, 4 Sb at 3.27 Å and 4 La at 3.60 Å [distorted cuboctahedron]", "Sb3": "3 Pd (1 at 2.61 and 2 at 2.64 Å), 2 Ni at 2.64 Å and 4 La at 3.49 Å [1 more La at 3.75 Å]"}, "lowest_mixture_of_other_formulas": [{"formula": "LaPd2Sb2", "space_group": "P4/nmm", "share_of_atoms": 0.5, "formation_energy_eV_per_atom": -0.955, "structure_is_from": "the Materials Project"}, {"formula": "LaNiPdSb2", "space_group": "P4/nmm", "share_of_atoms": 0.5, "formation_energy_eV_per_atom": -0.879, "structure_is_from": "OQMD"}], "energy_above_that_mixture_meV_per_atom": 42}, "structure": {"cell": {"a": 4.625, "c": 10.489}, "sites": [["La", "2g", 0, 0.5, 0.2364], ["Ni", "1a", 0, 0, 0], ["Pd", "1b", 0.5, 0.5, 0], ["Pd", "2g", 0, 0.5, 0.6298], ["Sb", "1c", 0.5, 0.5, 0.5], ["Sb", "1d", 0, 0, 0.5], ["Sb", "2g", 0, 0.5, 0.8789]], "relaxed_in": "r²SCAN", "before_relaxation": {"source": "a calculated one from the Alexandria database", "space_group": "P-4m2", "cell": {"a": 4.631, "c": 10.62}, "sites": [["La", "2g", 0, 0.5, 0.2349], ["Ni", "1a", 0, 0, 0], ["Pd", "1b", 0.5, 0.5, 0], ["Pd", "2g", 0, 0.5, 0.6313], ["Sb", "1c", 0.5, 0.5, 0.5], ["Sb", "1d", 0, 0, 0.5], ["Sb", "2g", 0, 0.5, 0.8783]]}}, "notes_on_the_results": {"notes": ["The formation energy is relative to double hcp La, ferromagnetic fcc Ni, fcc Pd (ferromagnetic in r²SCAN, unlike the real metal; the moments lower that metal by about 10 meV per Pd atom) and rhombohedral Sb.", "No lower state came from starting with parallel or opposed spins."]}, "run_times": {"relaxation_and_ground_state": ["The learned potential PET-OMat, first guess at the structure, which DFT may not use (10 atoms): 13 s on 4 vCPUs (AMD EPYC).", "r²SCAN single point, 8 runs: from 16 s (10 atoms, 144 k-points, light settings) to 67 s (20 atoms, 72 k-points, spin-polarised, light settings) on 4 vCPUs (AMD EPYC), summing to 4.7 min.", "r²SCAN single point (20 atoms, 72 k-points, spin-polarised, light settings): 24 s on 16 vCPUs (AMD EPYC).", "r²SCAN relaxation (10 atoms, 192 k-points, 5 steps): 14 s on 16 vCPUs (AMD EPYC).", "r²SCAN single point with band energies (10 atoms, 196 k-points, bands at 121 k-points): 17 s on 16 vCPUs (AMD EPYC).", "r²SCAN single point with density of states (10 atoms, 147 k-points, 1,176-point k-mesh for the density of states): 13 s on 16 vCPUs (AMD EPYC).", "r²SCAN+SOC single point with density of states (10 atoms, 147 k-points, 1,176-point k-mesh for the density of states): 56 s on 16 vCPUs (AMD EPYC).", "Together these used 53 vCPU-minutes."]}}